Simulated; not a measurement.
{"formula": "Ba3Lu4O9", "space_group": "R32", "property": "point defect", "of": {"defect": "F on O's site", "site": ["O", "18f", 0.0121, 0.4611, 0.4436]}, "method": {"name": "r²SCAN supercell at one k-point, searched from several starting structures in PBEsol, relaxed in VASP, given its energies by single points in our DFT code, corrected for its size, and set against HSE06's band edges", "program": "VASP 6.6.1 for the supercells' structures, with our DFT code for their energies, our DFT code for the band edges and the permittivity, and pydefect 0.10.1 for the correction", "known_error": "Twenty donors' levels were 0.15 eV from measured ones on average, but the seven deeper than 0.1 eV were 0.4 off and the worst 1.4; formation energies were 0.5 eV off for Schottky and Frenkel pairs, nearly all in halides, and a like calculation of neutral oxygen vacancies was 0.8 eV off. All those tests but the oxygen vacancies' had VASP's energies for the supercells, and not our DFT code's. The cells weren't relaxed again in our DFT code, which would usually change the energies only slightly."}, "notes": ["Charges from +1 to −1 were calculated, in a supercell of 64 atoms whose images lie 10.8 Å apart. There, at one mean-value k-point, away from Γ, VASP relaxed nine defect structures with PBEsol, and then, with r²SCAN, the best at each charge that the defect held. A relaxation stops, often at its first step in the second functional, once it is predicted to gain under 4 meV more in the first or 8 meV in the second, and that gain is counted. One that runs out of steps may have up to 50 meV left. The size correction (after Kumagai and Oba) uses a static permittivity of 21 to 58 by axis. Of two sites it is on the one that is lowest at a charge of +1, by 0.11 eV in PBEsol. Its other charges were started only there, and on another site its levels may differ.", "The remaining notes are on the crystal's structure and ground state.", "The gap in r²SCAN is typically 20 to 30% too narrow, by our tests."], "caution": "Some of these results are doubtful; see the notes after them.", "values": {"host_band_gap_eV": 4.7, "stable_charges": [1, 0], "further_charges_may_be_stable": true, "transition_levels": [{"charges": "+1/0", "above_valence_band_eV": null, "below_conduction_band_eV": null}], "formation_energy_with_fermi_level_at_valence_band_top_eV": {"+1": -3.08, "0": null}, "formation_energy_with_fermi_level_in_mid_gap_eV": -0.73, "growth_for_these_energies": {"favours_the_defect": "most", "chemical_potentials_from_elements_at_0_K_eV": {"F": -6.39, "O": -5.58}, "in_equilibrium_with": ["elemental Ba", "solid BaLu₂O₄ from the Materials Project", "solid Ba₂LuO₃F (structure by analogy)"]}}, "structure": {"cell": {"a": 5.999, "c": 24.889}, "sites": [["Ba", "3a", 0, 0, 0], ["Ba", "6c", 0, 0, 0.4183], ["Lu", "6c", 0, 0, 0.157], ["Lu", "6c", 0, 0, 0.2819], ["O", "9d", 0.5498, 0, 0], ["O", "18f", 0.0121, 0.4611, 0.4436]], "relaxed_in": "r²SCAN", "starting_structure": "a calculated one from the Open Quantum Materials Database"}, "ground_state": {"method": "r²SCAN", "program": "our DFT code", "energy_above_hull_meV_per_atom": 8, "magnetic_order": "none"}, "notes_on_the_results": {"notes": ["The perfect crystal gains by a distortion that a defect or a carrier set off in another calculation, so it is probably unstable at 0 K, and these numbers are for the undistorted form.", "Aligned by the mean electrostatic potential, HSE06's valence-band top lies 0.97 eV below r²SCAN's, and its conduction-band bottom 0.16 eV above r²SCAN's, whose gap is 3.57 eV with the supercell's settings. Unless it is said below, a deep level stays put while those edges move, so its depth changes by that edge's shift.", "The formation energies and levels are from single points in our DFT code with r²SCAN, at the same k-point, on the structures that VASP relaxed: the perfect cell's and the defect's at charges of +1 and 0. The elements' energies are our DFT code's too, as the chemical potentials are. The structures, the spins, the orbitals that decide which states count, the trapped electron's binding and the band masses are VASP's. So are r²SCAN's own gap and band edges above.", "The level (+1/0) isn't settled: at a charge of 0, the search for a trapped electron found only one that has at most a quarter of its orbital on any one atom, and whose depth this method can't give. Such a carrier can still be a small polaron that one atom shares with its neighbours. By r²SCAN or r²SCAN+rVV10, with the self-interaction taken out, most that we examined had over two thirds of their orbital on seven atoms. It isn't known whether the defect can turn negative.", "At a charge of +1, it has 3 Lu at 2.25 to 2.89 Å and 2 Ba at 2.86 to 2.93 Å, where O had 3 Lu at 2.16 to 2.36 Å and 1 Ba at 2.80 Å, and lies 0.4 Å off the site.", "At a charge of −1 the extra electrons spread widely from each of the search's usual starting structures that settled in PBEsol, whose conduction band lies too low. So four distorted starting structures were relaxed again at a k-point where that band lies 0.05 eV higher. None gave a settled structure with those electrons localised in the gap. A DX centre isn't ruled out.", "These further numbers aren't settled. A state at a charge of 0 isn't counted, since a carrier might trap itself more deeply. If it is counted, then by r²SCAN's own states, at +1 and 0, (+1/0) lies 0.48 eV below the conduction-band bottom. At a charge of 0 the search for a trapped electron found one that is bound by 0.54 eV, but only 23% of it lies on its leading atom. The distortion that traps the electron costs 1.42 eV, so that its light would peak at 2.74 eV.", "These numbers aren't settled, and are only for information. With the Fermi level at the valence-band top, the formation energy came out at 1.61 eV or less at a charge of 0. A bound isn't a run's energy, but that of the next charge with a weakly bound carrier added.", "F₂ and O₂ are taken as no richer than at 1000 K and 1 bar, and all else is at 0 K. With the Fermi level less than 3.08 eV above the valence-band top its energy is below zero, so it would form until it had pushed the Fermi level back.", "Only the nearest neighbours are listed, so longer bonds may be left out. HSE06 often makes so wide a gap too narrow, by a few tenths of an eV or, in the widest, by over 2 eV, so levels may lie further from one edge or both than is given, and one just inside the true gap may be missed. The edges' error also passes into the formation energies of charged states, and of those with a shallow or localised carrier.", "The remaining notes are on the crystal's structure and ground state.", "The crystal lies 8 meV per atom above another structure of this formula, one from the Materials Project in space group R3."]}, "run_times": {"this_property": ["Our DFT code, r²SCAN single point, 4 runs: from 8 s (16 atoms, 49 k-points) to 52 s (64 atoms, 1 k-point, spin-polarised) on 4 vCPUs, summing to 2.2 min.", "Our DFT code, HSE06 single point with band energies (16 atoms, 25 k-points, bands at 4 k-points): 2.3 min on 16 vCPUs (Intel Xeon).", "Our DFT code, r²SCAN single point with band energies (16 atoms, 108 k-points, bands at 4 k-points): 12 s on 4 vCPUs (AMD EPYC).", "Our DFT code, r²SCAN DFPT Γ-point phonons, permittivity and Born charges with their ground state (16 atoms, 49 k-points, further k-points of its own for the field's response): 56 s on 16 vCPUs (AMD EPYC).", "pydefect, finite-size charge corrections, 11 runs: 2 to 3 s each on 4 vCPUs (AMD EPYC), summing to 29 s.", "Its runs, timed or not, include those on the perfect crystal, and any on an element, but not those behind its hull of competing phases."]}}